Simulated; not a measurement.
{"formula": "NaClO3", "space_group": "P2_13", "property": "the elastic constants, and the bulk, shear and Young's moduli", "method": {"name": "small strains, starting from the crystal as relaxed in r²SCAN", "program": "our DFT code", "run_in": "r²SCAN", "as_run": ["Our DFT code strained the relaxed crystal, in r²SCAN."], "in_general": "The cell is strained slightly along each independent direction, its atoms are relaxed, and the elastic constants are read from the stresses, in the ground state's own method and magnetic order. The moduli are Hill's means for a dense polycrystal at 0 K. They say how a perfect crystal gives at first, and nothing of when it yields or breaks. Our DFT code, VASP or ABINIT gives the forces and stresses, and our own scripts fit the constants to them. Outside our DFT code they also relax the atoms, and they correct VASP's stress for its cutoff."}, "notes": ["Our DFT code strained the relaxed crystal, in r²SCAN."], "structure": {"cell": {"a": 6.539}, "sites": [["Na", "4a", 0.0692, 0.0692, 0.0692], ["Cl", "4a", 0.4152, 0.4152, 0.4152], ["O", "12b", 0.0007, 0.1993, 0.4063]], "relaxed_in": "r²SCAN", "starting_structure": "a measured one from the Crystallography Open Database"}, "values": {"bulk_modulus_in_GPa": 31, "shear_modulus_in_GPa": 16, "Young's_modulus_in_GPa": 40}, "notes_on_the_results": {"notes": ["Elastic constants in GPa (atoms relaxed under strains of about 1%): C₁₁ = 58.5, C₁₂ = 16.5, C₄₄ = 12.8.", "A polycrystal, by Hill's mean: bulk modulus 30.5 GPa, shear modulus 15.7 GPa, Young's modulus 40.1 GPa, Poisson's ratio 0.28."]}, "run_times": {"this_calculation": ["Our DFT code, r²SCAN relaxation in a fixed cell for the elastic constants, 3 runs (20 atoms, 5×5×5 k-mesh): from 8 s (2 steps) to 50 s (8 steps) on 16 vCPUs (AMD EPYC), summing to 1.8 min."]}}